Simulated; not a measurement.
{"series": "Ions by the loss of OH from Fe(OH)X, in the gas", "what_changes": "the ligand X", "about": "These values are gathered from the members' own records, and the series may have further members that aren't given here. A pair of members is compared in the methods that have both. The methods disagree on it if two put it in opposite orders, each by more than any stated margin, and it's otherwise too close to tell if one is within that margin. Signs are counted likewise. A percentage is null where the mean size is within the margin. Agreement between methods doesn't show that they're right.", "quantities": [{"quantity": "the threshold at 0 K of dissociative attachment, with the electron on what is lost, in eV", "methods_and_checks": ["A threshold is the least energy that an electron has to bring for the parts at rest, with no barrier or resonance calculated, and a negative one means that the step gives out energy. Single points in PySCF, in a triple-zeta basis with diffuse functions (quadruple zeta for CCSD(T)), on ωB97X-D3(BJ) structures, with a shared spin–orbit shift and, unless the value is vertical, zero-point energy. A member may never have been made. Each ion has the lowest form that any start reached. Other isomers weren't searched for, and may lie lower. Thresholds of attachment aren't checked against measurements."], "members": [{"member": "e⁻ + FeCp(OH) → FeCp + OH⁻ (X = Cp)", "note": "The quartet of FeCp lies too close to its sextet to be sure of its spin.", "ωB97M-V": 2.92, "PBE0-D3(BJ)": 2.8, "r²SCAN-D4": 2.83, "B2GP-PLYP-D3(BJ)": 2.74, "CCSD(T)": 2.79}, {"member": "e⁻ + Fe(OH)2 → Fe(OH) + OH⁻ (X = OH, hydroxo)", "note": "The methods disagree on the spin of Fe(OH): the quartet is lower in ωB97M-V, by up to 0.06 eV. The relaxed Fe(OH) is taken as the sextet in every method.", "ωB97M-V": 2.96, "PBE0-D3(BJ)": 2.87, "r²SCAN-D4": 2.91, "B2GP-PLYP-D3(BJ)": 2.82, "CCSD(T)": 2.86}, {"member": "e⁻ + Fe(OH)(Me-amd) → Fe(Me-amd) + OH⁻ (X = Me-amd, N,N'-dimethylacetamidinato)", "note": "The quartet of Fe(Me-amd) lies too close to its sextet to be sure of its spin.", "ωB97M-V": 3.13, "PBE0-D3(BJ)": 3.01, "r²SCAN-D4": 3.05, "B2GP-PLYP-D3(BJ)": 2.97}], "agreement": {"margin": 0.05, "all methods": {"on_each_member's_sign": {"agree": 3, "disagree": 0}, "on_each_pair's_order": {"agree": 2, "disagree": 0, "too_close_to_tell": 1}}, "PBE0-D3(BJ) against ωB97M-V": {"on_each_member's_sign": {"agree": 3, "disagree": 0}, "on_each_pair's_order": {"agree": 2, "disagree": 0, "too_close_to_tell": 1}, "mean_difference": -0.11, "mean_absolute_difference_as_percent_of_the_mean_size": 3.7, "mean_absolute_difference_in_changes_between_members_as_percent_of_their_mean_size": 14.3}, "r²SCAN-D4 against ωB97M-V": {"on_each_member's_sign": {"agree": 3, "disagree": 0}, "on_each_pair's_order": {"agree": 2, "disagree": 0, "too_close_to_tell": 1}, "mean_difference": -0.0733, "mean_absolute_difference_as_percent_of_the_mean_size": 2.4, "mean_absolute_difference_in_changes_between_members_as_percent_of_their_mean_size": 19.0}, "B2GP-PLYP-D3(BJ) against ωB97M-V": {"on_each_member's_sign": {"agree": 3, "disagree": 0}, "on_each_pair's_order": {"agree": 2, "disagree": 0, "too_close_to_tell": 1}, "mean_difference": -0.16, "mean_absolute_difference_as_percent_of_the_mean_size": 5.3, "mean_absolute_difference_in_changes_between_members_as_percent_of_their_mean_size": 19.0}, "CCSD(T) against ωB97M-V": {"on_each_member's_sign": {"agree": 2, "disagree": 0}, "on_each_pair's_order": {"agree": 0, "disagree": 0, "too_close_to_tell": 1}, "mean_difference": -0.115, "mean_absolute_difference_as_percent_of_the_mean_size": 3.9, "mean_absolute_difference_in_changes_between_members_as_percent_of_their_mean_size": null}}}, {"quantity": "the threshold at 0 K of dissociative ionisation, in eV", "methods_and_checks": ["A threshold is the least energy that an electron has to bring for the parts at rest, with no barrier or resonance calculated, and a negative one means that the step gives out energy. Single points in PySCF, in a triple-zeta basis with diffuse functions (quadruple zeta for CCSD(T)), on ωB97X-D3(BJ) structures, with a shared spin–orbit shift and, unless the value is vertical, zero-point energy. A member may never have been made. Each ion has the lowest form that any start reached. Other isomers weren't searched for, and may lie lower. The check that follows covers only the members that are marked as within it. On 16 measured thresholds of dissociative ionisation (of halomethanes, three hydrides and three carbonyls), ωB97M-V is off by a mean of 0.25 eV (2.1%), which passes the limit of 3% that was set beforehand, as do its trends."], "members": [{"member": "e⁻ + FeCp(OH) → FeCp⁺ + OH + 2 e⁻ (X = Cp)", "ωB97M-V": 11.12, "PBE0-D3(BJ)": 10.99, "r²SCAN-D4": 11.12, "B2GP-PLYP-D3(BJ)": 11.16, "CCSD(T)": 11.3}, {"member": "e⁻ + Fe(OH)2 → Fe(OH)⁺ + OH + 2 e⁻ (X = OH, hydroxo)", "ωB97M-V": 12.1, "PBE0-D3(BJ)": 12.05, "r²SCAN-D4": 12.16, "B2GP-PLYP-D3(BJ)": 12.16, "CCSD(T)": 12.29}, {"member": "e⁻ + Fe(OH)(Me-amd) → Fe(Me-amd)⁺ + OH + 2 e⁻ (X = Me-amd, N,N'-dimethylacetamidinato)", "ωB97M-V": 10.57, "PBE0-D3(BJ)": 10.44, "r²SCAN-D4": 10.49, "B2GP-PLYP-D3(BJ)": 10.58}], "agreement": {"margin": 0.05, "all methods": {"on_each_member's_sign": {"agree": 3, "disagree": 0}, "on_each_pair's_order": {"agree": 3, "disagree": 0}}, "PBE0-D3(BJ) against ωB97M-V": {"on_each_member's_sign": {"agree": 3, "disagree": 0}, "on_each_pair's_order": {"agree": 3, "disagree": 0}, "mean_difference": -0.103, "mean_absolute_difference_as_percent_of_the_mean_size": 0.9, "mean_absolute_difference_in_changes_between_members_as_percent_of_their_mean_size": 5.2}, "r²SCAN-D4 against ωB97M-V": {"on_each_member's_sign": {"agree": 3, "disagree": 0}, "on_each_pair's_order": {"agree": 3, "disagree": 0}, "mean_difference": -0.00667, "mean_absolute_difference_as_percent_of_the_mean_size": 0.4, "mean_absolute_difference_in_changes_between_members_as_percent_of_their_mean_size": 9.2}, "B2GP-PLYP-D3(BJ) against ωB97M-V": {"on_each_member's_sign": {"agree": 3, "disagree": 0}, "on_each_pair's_order": {"agree": 3, "disagree": 0}, "mean_difference": 0.0367, "mean_absolute_difference_as_percent_of_the_mean_size": 0.3, "mean_absolute_difference_in_changes_between_members_as_percent_of_their_mean_size": 3.3}, "CCSD(T) against ωB97M-V": {"on_each_member's_sign": {"agree": 2, "disagree": 0}, "on_each_pair's_order": {"agree": 1, "disagree": 0}, "mean_difference": 0.185, "mean_absolute_difference_as_percent_of_the_mean_size": 1.6, "mean_absolute_difference_in_changes_between_members_as_percent_of_their_mean_size": 1.0}}}, {"quantity": "the threshold at 0 K of dissociative attachment, with the electron on what remains, in eV", "methods_and_checks": ["A threshold is the least energy that an electron has to bring for the parts at rest, with no barrier or resonance calculated, and a negative one means that the step gives out energy. Single points in PySCF, in a triple-zeta basis with diffuse functions (quadruple zeta for CCSD(T)), on ωB97X-D3(BJ) structures, with a shared spin–orbit shift and, unless the value is vertical, zero-point energy. A member may never have been made. Each ion has the lowest form that any start reached. Other isomers weren't searched for, and may lie lower. Thresholds of attachment aren't checked against measurements."], "members": [{"member": "e⁻ + FeCp(OH) → FeCp⁻ + OH (X = Cp)", "ωB97M-V": 3.76, "PBE0-D3(BJ)": 3.73, "r²SCAN-D4": 3.63, "B2GP-PLYP-D3(BJ)": 3.83, "CCSD(T)": 3.8}, {"member": "e⁻ + Fe(OH)2 → Fe(OH)⁻ + OH (X = OH, hydroxo)", "ωB97M-V": 3.36, "PBE0-D3(BJ)": 3.35, "r²SCAN-D4": 3.33, "B2GP-PLYP-D3(BJ)": 3.46, "CCSD(T)": 3.43}, {"member": "e⁻ + Fe(OH)(Me-amd) → Fe(Me-amd)⁻ + OH (X = Me-amd, N,N'-dimethylacetamidinato)", "ωB97M-V": 4.32, "PBE0-D3(BJ)": 4.25, "r²SCAN-D4": 4.17, "B2GP-PLYP-D3(BJ)": 4.47}], "agreement": {"margin": 0.05, "all methods": {"on_each_member's_sign": {"agree": 3, "disagree": 0}, "on_each_pair's_order": {"agree": 3, "disagree": 0}}, "PBE0-D3(BJ) against ωB97M-V": {"on_each_member's_sign": {"agree": 3, "disagree": 0}, "on_each_pair's_order": {"agree": 3, "disagree": 0}, "mean_difference": -0.0367, "mean_absolute_difference_as_percent_of_the_mean_size": 1.0, "mean_absolute_difference_in_changes_between_members_as_percent_of_their_mean_size": 6.3}, "r²SCAN-D4 against ωB97M-V": {"on_each_member's_sign": {"agree": 3, "disagree": 0}, "on_each_pair's_order": {"agree": 3, "disagree": 0}, "mean_difference": -0.103, "mean_absolute_difference_as_percent_of_the_mean_size": 2.7, "mean_absolute_difference_in_changes_between_members_as_percent_of_their_mean_size": 12.5}, "B2GP-PLYP-D3(BJ) against ωB97M-V": {"on_each_member's_sign": {"agree": 3, "disagree": 0}, "on_each_pair's_order": {"agree": 3, "disagree": 0}, "mean_difference": 0.107, "mean_absolute_difference_as_percent_of_the_mean_size": 2.8, "mean_absolute_difference_in_changes_between_members_as_percent_of_their_mean_size": 8.3}, "CCSD(T) against ωB97M-V": {"on_each_member's_sign": {"agree": 2, "disagree": 0}, "on_each_pair's_order": {"agree": 1, "disagree": 0}, "mean_difference": 0.055, "mean_absolute_difference_as_percent_of_the_mean_size": 1.5, "mean_absolute_difference_in_changes_between_members_as_percent_of_their_mean_size": 7.5}}}]}